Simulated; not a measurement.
{"formula": "FeNbO4", "space_group": "P2/c", "property": "magnetic ground state among collinear orders", "method": {"name": "r²SCAN+U (U = 2.5 eV on Fe)", "program": "dft", "known_error": "On oxides and halides with a U in our tests, it told rightly whether a magnet has a net moment or is an antiferromagnet in 158 of 184, missed measured ordered moments by 0.3 μB on average, and gave an order to 10 of 11 that really have none."}, "notes": ["The moments are spins alone, and a site's is that within a sphere whose radius is about 0.4 of its atom's shortest bond.", "A label such as O1 counts that element's sites, in the structure's order.", "In our tests on oxides, the gap in r²SCAN with a U missed measured ones by 0.5 eV on average, and was about as often too wide as too narrow."], "caution": "Some of these results are doubtful; see the notes after them.", "values": {"magnetic_order": "antiferromagnetic", "kind_of_order_is_decided_in_this_method": true, "net_moment_μB_per_formula_unit": 0.0, "site_moments_μB": {"Fe": [3.99, -3.99], "O1": [0.13, -0.13], "O2": [0.08, -0.08]}, "list_of_orders": [{"order": "the ground state's order (spins opposed in none of the Fe–Fe pairs at 3.14 Å, none at 4.48 Å and all at 4.67 Å)", "energy_meV_per_magnetic_atom": -18.1}, {"order": "spins opposed in all of the Fe–Fe pairs at 3.14 Å, all at 4.48 Å and none at 4.67 Å", "energy_meV_per_magnetic_atom": -12.0}, {"order": "spins opposed in none of the Fe–Fe pairs at 3.14 Å, all at 4.48 Å and none at 4.67 Å", "energy_meV_per_magnetic_atom": -11.3}, {"order": "spins opposed in half of the Fe–Fe pairs at 3.14 Å, half at 4.48 Å and none at 4.67 Å", "energy_meV_per_magnetic_atom": -10.8}, {"order": "parallel spins", "energy_meV_per_magnetic_atom": 0}]}, "structure": {"cell": {"a": 4.668, "b": 5.631, "c": 4.994, "beta": 90.54}, "sites": [["Fe", "2e", 0, 0.1696, 0.25], ["Nb", "2f", 0.5, 0.684, 0.25], ["O", "4g", 0.2315, 0.1153, 0.917], ["O", "4g", 0.275, 0.3873, 0.4237]], "relaxed_in": "r²SCAN+U (U = 2.5 eV on Fe)", "starting_structure": "a measured one from the Crystallography Open Database"}, "measured": ["The measured magnetic order is antiferromagnetic, doubling the 4.6 Å axis, by neutron diffraction, on a powder (Ehrenberg et al., Journal of Magnetism and Magnetic Materials, 2000).", "A real order can be non-collinear, or repeat over a longer distance than any of the few arrangements that are calculated."], "ground_state": {"method": "r²SCAN+U", "program": "dft", "energy_above_hull_meV_per_atom": 0}, "notes_on_the_results": {"notes": ["By their coarse meshes of k-points, the list's energies can be several meV off.", "Spins are parallel out to 4.48 Å, and opposed in all of the Fe–Fe pairs at 4.67 Å and in none at 4.99 Å. The spins form alternating (100) layers, 4.7 Å apart.", "This is the lowest state found from 13 collinear starts. The list's distances and energies, per Fe, are from rougher runs with fewer k-points, on the structure relaxed from parallel spins. With the full k-points, and relaxed only where that promised a gain, this state lies 18.1 meV per Fe below parallel spins. Relaxing this order promised next to no gain, so its structure is the one to which the parallel start relaxed. The list leaves out further states, from −10.7 up."]}}